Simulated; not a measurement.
{"formula": "AuScTe2", "space_group": "P2_1/c", "property": "orbital make-up of the electronic states", "method": {"name": "r²SCAN+rVV10, with Löwdin's projections of the states", "program": "our DFT code", "known_error": "In our tests on 61 crystals, our DFT code and VASP agreed within 0.05 eV on a centre and 1 point on a share nine times in ten, but another choice of orbitals often changes a share by 10 to 60% of itself, and typically moves a centre by 0.1 eV, or by 0.3 for an early metal's d and 0.7 for a metal's p."}, "notes": ["Our DFT code projects the states on free atoms' orbitals, made orthogonal by Löwdin's method, and our own script averages over energy, so counts and shares are approximate.", "A shell's centre is the mean energy of the middle 80% of its filled states, over all its element's atoms, and its marks are the means around their 10% and 90% points. Its count includes its share of the bonds, so a formally empty shell has one too.", "Energies are from the valence-band top, and states are counted down to −12 eV, or −17 for Sc 3d, Te 5s and Te 5p. A shell may have gaps between its marks, so its centre is a mean and needn't be a level. Weight in a distant band can pull a mark far out, and the centre too.", "The shares of the highest filled and the lowest empty state are means over any states that are degenerate with them. Those within 0.3 eV can differ, since a flatter band nearby can outweigh that state.", "The rest of the states lies in shells that aren't named, such as most elements' outer s, or in no orbital, as between the atoms. Most metals' empty p shells aren't projected on, so their neighbours' counts and shares take in part of that weight.", "The d shell of Sc is wide enough to take in part of the neighbours' states, so its weight in the filled states can be too high.", "These states are calculated without spin–orbit coupling, which would split Au 5d and Te 5p.", "The remaining notes are on the crystal's structure and ground state.", "Without spin–orbit coupling, a narrow gap in r²SCAN+rVV10 of a compound of Sb, Te, Hg or Tl can be too wide as well as too narrow.", "With spin–orbit coupling a gap in r²SCAN+rVV10 is usually too narrow, so it needn't be nearer the real one than the gap without."], "structure": {"cell": {"a": 8.34, "b": 7.052, "c": 8.761, "beta": 118.1}, "sites": [["Au", "4e", 0.1172, 0.156, 0.0641], ["Sc", "4e", 0.0421, 0.5413, 0.8158], ["Te", "4e", 0.2247, 0.7181, 0.1637], ["Te", "4e", 0.3203, 0.2475, 0.4012]], "relaxed_in": "r²SCAN+rVV10", "starting_structure": "a calculated one from the Alexandria database"}, "values": {"filled_shells": {"Au 5d": {"electrons_per_atom": 9.7, "centre_eV": -4.81, "lower_mark_eV": -5.8, "upper_mark_eV": -2.6}, "Sc 3d": {"electrons_per_atom": 1.8, "centre_eV": -2.35, "lower_mark_eV": null, "upper_mark_eV": -0.7}, "Te 5s": {"electrons_per_atom": 1.9, "centre_eV": -11.08, "lower_mark_eV": -11.8, "upper_mark_eV": -6.8}, "Te 5p": {"electrons_per_atom": 4.5, "centre_eV": -2.49, "lower_mark_eV": -5.3, "upper_mark_eV": -0.8}}, "shares_within_0.3_eV_of_the_valence_band_top_percent": {"Te 5p": 73, "Sc 3d": 13, "Au 5d": 9, "Te 5s": 1, "the rest": 5}, "shares_within_0.3_eV_of_the_conduction_band_bottom_percent": {"Sc 3d": 68, "Te 5p": 15, "Au 5d": 4, "the rest": 12}, "shares_of_the_highest_filled_state_percent": {"Te 5p": 75, "Sc 3d": 13, "Au 5d": 9, "the rest": 3}, "shares_of_the_lowest_empty_state_percent": {"Sc 3d": 80, "Te 5p": 7, "Au 5d": 4, "Te 5s": 1, "the rest": 9}}, "ground_state": {"method": "r²SCAN+rVV10", "program": "our DFT code", "energy_above_hull_meV_per_atom": 82, "magnetic_order": "none"}, "notes_on_the_results": {"notes": ["Part of Sc 3d lies far down, among the s bands, which pull its lower mark down to −7.1 eV, so that isn't given as a value."]}, "run_times": {"this_property": ["Our DFT code, r²SCAN+rVV10 single point with density of states (16 atoms, 4×4×4 k-mesh, 448-point k-mesh for the density of states): 74 s on 16 vCPUs (AMD EPYC)."]}}